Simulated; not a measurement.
{"formula": "Sr2SiO4", "space_group": "Pnma", "property": "shifts of the vibrations at Γ with pressure", "method": {"name": "harmonic modes at Γ, from force constants by perturbation theory in r²SCAN, in cells with 2% less and more volume, with the shape and atoms relaxed", "program": "The DFT code, with our own scripts for the modes and their slopes", "known_error": "In our tests on 14 insulators without moments, half of 62 measured slopes, all under 10 cm⁻¹ per GPa, were met within 0.4, and nine in ten within 1.1."}, "notes": ["A Grüneisen parameter is −d ln ν/d ln V, and a slope is that times the frequency over the bulk modulus, both at zero pressure and 0 K.", "A line whose frequency is imaginary or zero is given no shift.", "In our tests, two codes' Grüneisen parameters differed by up to 0.15 for lines above 170 cm⁻¹, and mostly by up to 0.4 for those from 90 to 150, and none under 90 was compared. For a line near 90 cm⁻¹ that pressure softens fast, they were −5.9 and −4.4.", "Polar modes are taken at their transverse frequencies.", "A negative frequency is an imaginary one.", "Wavevectors q are in the reciprocal axes of the conventional cell.", "The remaining notes are on the crystal's structure and ground state.", "A real form can lie above another if it is made at high pressure or temperature. DFT can also misrank two forms, as r²SCAN puts rutile above anatase, and hcp Co above bcc.", "The gap in r²SCAN is typically 20 to 30% too narrow, by our tests."], "caution": "Some of these results are doubtful; see the notes after them.", "values": {"highest_mode_slope_cm-1_per_GPa": null, "highest_mode_gruneisen_parameter": null, "least_gruneisen_parameter_of_modes_from_50_cm-1": null, "modes": [{"frequency_cm-1": -56, "symmetry": "B3g", "allowed_in": "Raman", "gruneisen_parameter": null, "slope_cm-1_per_GPa": null, "kinetic_energy_and_motion": "O 97%; turns SiO₄ groups"}, {"frequency_cm-1": -39, "symmetry": "Au", "allowed_in": "neither Raman nor infrared", "gruneisen_parameter": null, "slope_cm-1_per_GPa": null, "kinetic_energy_and_motion": "O 49%, Sr 47%"}, {"frequency_cm-1": 59, "symmetry": "B2u", "allowed_in": "infrared", "gruneisen_parameter": null, "slope_cm-1_per_GPa": null, "kinetic_energy_and_motion": "O 85%; turns SiO₄ groups"}, {"frequency_cm-1": 70, "symmetry": "B1u", "allowed_in": "infrared", "gruneisen_parameter": null, "slope_cm-1_per_GPa": null, "kinetic_energy_and_motion": "Sr 64%, O 26%"}, {"frequency_cm-1": 71, "symmetry": "Ag", "allowed_in": "Raman", "gruneisen_parameter": null, "slope_cm-1_per_GPa": null, "kinetic_energy_and_motion": "O 48%, Sr 47%"}, {"frequency_cm-1": 75, "symmetry": "B1g", "allowed_in": "Raman", "gruneisen_parameter": null, "slope_cm-1_per_GPa": null, "kinetic_energy_and_motion": "Sr 73%, O 27%"}, {"frequency_cm-1": 82, "symmetry": "Au", "allowed_in": "neither Raman nor infrared", "gruneisen_parameter": null, "slope_cm-1_per_GPa": null, "kinetic_energy_and_motion": "Sr 72%, O 28%"}, {"frequency_cm-1": 83, "symmetry": "B3g", "allowed_in": "Raman", "gruneisen_parameter": null, "slope_cm-1_per_GPa": null, "kinetic_energy_and_motion": "Sr 76%, O 24%"}, {"frequency_cm-1": 83, "symmetry": "B1g", "allowed_in": "Raman", "gruneisen_parameter": null, "slope_cm-1_per_GPa": null, "kinetic_energy_and_motion": "Sr 58%, O 36%"}, {"frequency_cm-1": 85, "symmetry": "B2g", "allowed_in": "Raman", "gruneisen_parameter": null, "slope_cm-1_per_GPa": null, "kinetic_energy_and_motion": "Sr 95%"}, {"frequency_cm-1": 92, "symmetry": "B3u", "allowed_in": "infrared", "gruneisen_parameter": null, "slope_cm-1_per_GPa": null, "kinetic_energy_and_motion": "Sr 95%"}, {"frequency_cm-1": 94, "symmetry": "Ag", "allowed_in": "Raman", "gruneisen_parameter": null, "slope_cm-1_per_GPa": null, "kinetic_energy_and_motion": "Sr 87%"}, {"frequency_cm-1": 105, "symmetry": "B2u", "allowed_in": "infrared", "gruneisen_parameter": null, "slope_cm-1_per_GPa": null, "kinetic_energy_and_motion": "Sr 71%, O 23%"}, {"frequency_cm-1": 110, "symmetry": "B3g", "allowed_in": "Raman", "gruneisen_parameter": null, "slope_cm-1_per_GPa": null, "kinetic_energy_and_motion": "Sr 97%"}, {"frequency_cm-1": 119, "symmetry": "B1u", "allowed_in": "infrared", "gruneisen_parameter": null, "slope_cm-1_per_GPa": null, "kinetic_energy_and_motion": "Sr 73%, O 19%"}, {"frequency_cm-1": 128, "symmetry": "Ag", "allowed_in": "Raman", "gruneisen_parameter": null, "slope_cm-1_per_GPa": null, "kinetic_energy_and_motion": "Sr 97%"}, {"frequency_cm-1": 130, "symmetry": "B2u", "allowed_in": "infrared", "gruneisen_parameter": null, "slope_cm-1_per_GPa": null, "kinetic_energy_and_motion": "O 80%, Sr 18%; turns SiO₄ groups"}, {"frequency_cm-1": 135, "symmetry": "Au", "allowed_in": "neither Raman nor infrared", "gruneisen_parameter": null, "slope_cm-1_per_GPa": null, "kinetic_energy_and_motion": "Sr 49%, O 41%"}, {"frequency_cm-1": 136, "symmetry": "B2g", "allowed_in": "Raman", "gruneisen_parameter": null, "slope_cm-1_per_GPa": null, "kinetic_energy_and_motion": "Sr 92%"}, {"frequency_cm-1": 139, "symmetry": "B1g", "allowed_in": "Raman", "gruneisen_parameter": null, "slope_cm-1_per_GPa": null, "kinetic_energy_and_motion": "O 67%, Sr 31%; turns SiO₄ groups"}, {"frequency_cm-1": 143, "symmetry": "Ag", "allowed_in": "Raman", "gruneisen_parameter": null, "slope_cm-1_per_GPa": null, "kinetic_energy_and_motion": "Sr 79%"}, {"frequency_cm-1": 150, "symmetry": "B3u", "allowed_in": "infrared", "gruneisen_parameter": null, "slope_cm-1_per_GPa": null, "kinetic_energy_and_motion": "Sr 88%"}, {"frequency_cm-1": 155, "symmetry": "B3u", "allowed_in": "infrared", "gruneisen_parameter": null, "slope_cm-1_per_GPa": null, "kinetic_energy_and_motion": "Sr 99%"}, {"frequency_cm-1": 157, "symmetry": "Au", "allowed_in": "neither Raman nor infrared", "gruneisen_parameter": null, "slope_cm-1_per_GPa": null, "kinetic_energy_and_motion": "O 70%, Sr 26%; turns SiO₄ groups"}, {"frequency_cm-1": 163, "symmetry": "B3g", "allowed_in": "Raman", "gruneisen_parameter": null, "slope_cm-1_per_GPa": null, "kinetic_energy_and_motion": "O 73%; shifts SiO₄ groups"}, {"frequency_cm-1": 167, "symmetry": "Ag", "allowed_in": "Raman", "gruneisen_parameter": null, "slope_cm-1_per_GPa": null, "kinetic_energy_and_motion": "Sr 64%, O 32%"}, {"frequency_cm-1": 174, "symmetry": "B2g", "allowed_in": "Raman", "gruneisen_parameter": null, "slope_cm-1_per_GPa": null, "kinetic_energy_and_motion": "Sr 93%"}, {"frequency_cm-1": 175, "symmetry": "B1u", "allowed_in": "infrared", "gruneisen_parameter": null, "slope_cm-1_per_GPa": null, "kinetic_energy_and_motion": "O 81%, Sr 17%; turns SiO₄ groups"}, {"frequency_cm-1": 177, "symmetry": "B1g", "allowed_in": "Raman", "gruneisen_parameter": null, "slope_cm-1_per_GPa": null, "kinetic_energy_and_motion": "O 57%, Sr 29%; shifts SiO₄ groups"}, {"frequency_cm-1": 181, "symmetry": "B2g", "allowed_in": "Raman", "gruneisen_parameter": null, "slope_cm-1_per_GPa": null, "kinetic_energy_and_motion": "O 46%, Sr 45%"}, {"frequency_cm-1": 193, "symmetry": "B1u", "allowed_in": "infrared", "gruneisen_parameter": null, "slope_cm-1_per_GPa": null, "kinetic_energy_and_motion": "Sr 57%, O 35%"}, {"frequency_cm-1": 195, "symmetry": "B2g", "allowed_in": "Raman", "gruneisen_parameter": null, "slope_cm-1_per_GPa": null, "kinetic_energy_and_motion": "O 77%, Sr 16%; turns SiO₄ groups"}, {"frequency_cm-1": 197, "symmetry": "Au", "allowed_in": "neither Raman nor infrared", "gruneisen_parameter": null, "slope_cm-1_per_GPa": null, "kinetic_energy_and_motion": "O 89%; turns SiO₄ groups"}, {"frequency_cm-1": 198, "symmetry": "B3u", "allowed_in": "infrared", "gruneisen_parameter": null, "slope_cm-1_per_GPa": null, "kinetic_energy_and_motion": "O 79%, Sr 15%; turns SiO₄ groups"}, {"frequency_cm-1": 200, "symmetry": "B2u", "allowed_in": "infrared", "gruneisen_parameter": null, "slope_cm-1_per_GPa": null, "kinetic_energy_and_motion": "O 67%, Sr 30%"}, {"frequency_cm-1": 207, "symmetry": "B3g", "allowed_in": "Raman", "gruneisen_parameter": null, "slope_cm-1_per_GPa": null, "kinetic_energy_and_motion": "O 76%"}, {"frequency_cm-1": 211, "symmetry": "B1u", "allowed_in": "infrared", "gruneisen_parameter": null, "slope_cm-1_per_GPa": null, "kinetic_energy_and_motion": "Sr 97%"}, {"frequency_cm-1": 219, "symmetry": "Ag", "allowed_in": "Raman", "gruneisen_parameter": null, "slope_cm-1_per_GPa": null, "kinetic_energy_and_motion": "O 74%, Si 19%; shifts SiO₄ groups"}, {"frequency_cm-1": 222, "symmetry": "B1g", "allowed_in": "Raman", "gruneisen_parameter": null, "slope_cm-1_per_GPa": null, "kinetic_energy_and_motion": "O 86%; turns SiO₄ groups"}, {"frequency_cm-1": 230, "symmetry": "B2g", "allowed_in": "Raman", "gruneisen_parameter": null, "slope_cm-1_per_GPa": null, "kinetic_energy_and_motion": "Sr 48%, O 38%"}, {"frequency_cm-1": 232, "symmetry": "B3u", "allowed_in": "infrared", "gruneisen_parameter": null, "slope_cm-1_per_GPa": null, "kinetic_energy_and_motion": "O 64%, Sr 23%"}, {"frequency_cm-1": 243, "symmetry": "B1u", "allowed_in": "infrared", "gruneisen_parameter": null, "slope_cm-1_per_GPa": null, "kinetic_energy_and_motion": "O 64%, Sr 24%"}, {"frequency_cm-1": 249, "symmetry": "Ag", "allowed_in": "Raman", "gruneisen_parameter": null, "slope_cm-1_per_GPa": null, "kinetic_energy_and_motion": "O 66%, Si 19%; shifts SiO₄ groups"}, {"frequency_cm-1": 260, "symmetry": "B3u", "allowed_in": "infrared", "gruneisen_parameter": null, "slope_cm-1_per_GPa": null, "kinetic_energy_and_motion": "O 57%, Si 33%; shifts SiO₄ groups"}, {"frequency_cm-1": 269, "symmetry": "B2g", "allowed_in": "Raman", "gruneisen_parameter": null, "slope_cm-1_per_GPa": null, "kinetic_energy_and_motion": "O 67%, Si 28%; shifts SiO₄ groups"}, {"frequency_cm-1": 338, "symmetry": "Au", "allowed_in": "neither Raman nor infrared", "gruneisen_parameter": null, "slope_cm-1_per_GPa": null, "kinetic_energy_and_motion": "O 100%; bends SiO₄ groups"}, {"frequency_cm-1": 347, "symmetry": "B2u", "allowed_in": "infrared", "gruneisen_parameter": null, "slope_cm-1_per_GPa": null, "kinetic_energy_and_motion": "O 99%; bends SiO₄ groups"}, {"frequency_cm-1": 358, "symmetry": "Ag", "allowed_in": "Raman", "gruneisen_parameter": null, "slope_cm-1_per_GPa": null, "kinetic_energy_and_motion": "O 97%; bends SiO₄ groups"}, {"frequency_cm-1": 365, "symmetry": "B1g", "allowed_in": "Raman", "gruneisen_parameter": null, "slope_cm-1_per_GPa": null, "kinetic_energy_and_motion": "O 100%; bends SiO₄ groups"}, {"frequency_cm-1": 373, "symmetry": "B3u", "allowed_in": "infrared", "gruneisen_parameter": null, "slope_cm-1_per_GPa": null, "kinetic_energy_and_motion": "O 99%; bends SiO₄ groups"}, {"frequency_cm-1": 378, "symmetry": "B3g", "allowed_in": "Raman", "gruneisen_parameter": null, "slope_cm-1_per_GPa": null, "kinetic_energy_and_motion": "O 99%; bends SiO₄ groups"}, {"frequency_cm-1": 386, "symmetry": "B2g", "allowed_in": "Raman", "gruneisen_parameter": null, "slope_cm-1_per_GPa": null, "kinetic_energy_and_motion": "O 97%; bends SiO₄ groups"}, {"frequency_cm-1": 405, "symmetry": "B1u", "allowed_in": "infrared", "gruneisen_parameter": null, "slope_cm-1_per_GPa": null, "kinetic_energy_and_motion": "O 98%; bends SiO₄ groups"}, {"frequency_cm-1": 486, "symmetry": "Au", "allowed_in": "neither Raman nor infrared", "gruneisen_parameter": null, "slope_cm-1_per_GPa": null, "kinetic_energy_and_motion": "O 68%, Si 32%; bends SiO₄ groups"}, {"frequency_cm-1": 489, "symmetry": "B2u", "allowed_in": "infrared", "gruneisen_parameter": null, "slope_cm-1_per_GPa": null, "kinetic_energy_and_motion": "O 66%, Si 33%; bends SiO₄ groups"}, {"frequency_cm-1": 493, "symmetry": "B1u", "allowed_in": "infrared", "gruneisen_parameter": null, "slope_cm-1_per_GPa": null, "kinetic_energy_and_motion": "O 66%, Si 33%; bends SiO₄ groups"}, {"frequency_cm-1": 498, "symmetry": "Ag", "allowed_in": "Raman", "gruneisen_parameter": null, "slope_cm-1_per_GPa": null, "kinetic_energy_and_motion": "O 73%, Si 26%; bends SiO₄ groups"}, {"frequency_cm-1": 503, "symmetry": "B2g", "allowed_in": "Raman", "gruneisen_parameter": null, "slope_cm-1_per_GPa": null, "kinetic_energy_and_motion": "O 74%, Si 24%; bends SiO₄ groups"}, {"frequency_cm-1": 505, "symmetry": "B3g", "allowed_in": "Raman", "gruneisen_parameter": null, "slope_cm-1_per_GPa": null, "kinetic_energy_and_motion": "O 73%, Si 27%; bends SiO₄ groups"}, {"frequency_cm-1": 507, "symmetry": "B3u", "allowed_in": "infrared", "gruneisen_parameter": null, "slope_cm-1_per_GPa": null, "kinetic_energy_and_motion": "O 73%, Si 26%; bends SiO₄ groups"}, {"frequency_cm-1": 508, "symmetry": "B1g", "allowed_in": "Raman", "gruneisen_parameter": null, "slope_cm-1_per_GPa": null, "kinetic_energy_and_motion": "O 72%, Si 26%; bends SiO₄ groups"}, {"frequency_cm-1": 519, "symmetry": "B3u", "allowed_in": "infrared", "gruneisen_parameter": null, "slope_cm-1_per_GPa": null, "kinetic_energy_and_motion": "O 74%, Si 25%; bends SiO₄ groups"}, {"frequency_cm-1": 524, "symmetry": "B1u", "allowed_in": "infrared", "gruneisen_parameter": null, "slope_cm-1_per_GPa": null, "kinetic_energy_and_motion": "O 70%, Si 28%; bends SiO₄ groups"}, {"frequency_cm-1": 541, "symmetry": "Ag", "allowed_in": "Raman", "gruneisen_parameter": null, "slope_cm-1_per_GPa": null, "kinetic_energy_and_motion": "O 73%, Si 24%; bends SiO₄ groups"}, {"frequency_cm-1": 552, "symmetry": "B2g", "allowed_in": "Raman", "gruneisen_parameter": null, "slope_cm-1_per_GPa": null, "kinetic_energy_and_motion": "O 78%, Si 19%; bends SiO₄ groups"}, {"frequency_cm-1": 846, "symmetry": "Ag", "allowed_in": "Raman", "gruneisen_parameter": null, "slope_cm-1_per_GPa": null, "kinetic_energy_and_motion": "O 84%, Si 16%; stretches Si–O"}, {"frequency_cm-1": 847, "symmetry": "B1u", "allowed_in": "infrared", "gruneisen_parameter": null, "slope_cm-1_per_GPa": null, "kinetic_energy_and_motion": "O 89%; stretches Si–O"}, {"frequency_cm-1": 849, "symmetry": "B3u", "allowed_in": "infrared", "gruneisen_parameter": null, "slope_cm-1_per_GPa": null, "kinetic_energy_and_motion": "O 96%; stretches Si–O symmetrically"}, {"frequency_cm-1": 851, "symmetry": "B2g", "allowed_in": "Raman", "gruneisen_parameter": null, "slope_cm-1_per_GPa": null, "kinetic_energy_and_motion": "O 90%; stretches Si–O"}, {"frequency_cm-1": 881, "symmetry": "Ag", "allowed_in": "Raman", "gruneisen_parameter": null, "slope_cm-1_per_GPa": null, "kinetic_energy_and_motion": "O 72%, Si 28%; stretches Si–O"}, {"frequency_cm-1": 894, "symmetry": "B2g", "allowed_in": "Raman", "gruneisen_parameter": null, "slope_cm-1_per_GPa": null, "kinetic_energy_and_motion": "O 66%, Si 33%; stretches Si–O antisymmetrically"}, {"frequency_cm-1": 896, "symmetry": "B1u", "allowed_in": "infrared", "gruneisen_parameter": null, "slope_cm-1_per_GPa": null, "kinetic_energy_and_motion": "O 68%, Si 32%; stretches Si–O antisymmetrically"}, {"frequency_cm-1": 920, "symmetry": "B2u", "allowed_in": "infrared", "gruneisen_parameter": null, "slope_cm-1_per_GPa": null, "kinetic_energy_and_motion": "O 56%, Si 44%; stretches Si–O antisymmetrically"}, {"frequency_cm-1": 921, "symmetry": "Au", "allowed_in": "neither Raman nor infrared", "gruneisen_parameter": null, "slope_cm-1_per_GPa": null, "kinetic_energy_and_motion": "O 56%, Si 44%; stretches Si–O antisymmetrically"}, {"frequency_cm-1": 921, "symmetry": "B3g", "allowed_in": "Raman", "gruneisen_parameter": null, "slope_cm-1_per_GPa": null, "kinetic_energy_and_motion": "O 56%, Si 44%; stretches Si–O antisymmetrically"}, {"frequency_cm-1": 921, "symmetry": "B1g", "allowed_in": "Raman", "gruneisen_parameter": null, "slope_cm-1_per_GPa": null, "kinetic_energy_and_motion": "O 56%, Si 44%; stretches Si–O antisymmetrically"}, {"frequency_cm-1": 945, "symmetry": "B3u", "allowed_in": "infrared", "gruneisen_parameter": null, "slope_cm-1_per_GPa": null, "kinetic_energy_and_motion": "O 60%, Si 40%; stretches Si–O antisymmetrically"}, {"frequency_cm-1": 960, "symmetry": "Ag", "allowed_in": "Raman", "gruneisen_parameter": null, "slope_cm-1_per_GPa": null, "kinetic_energy_and_motion": "O 55%, Si 45%; stretches Si–O antisymmetrically"}, {"frequency_cm-1": 966, "symmetry": "B3u", "allowed_in": "infrared", "gruneisen_parameter": null, "slope_cm-1_per_GPa": null, "kinetic_energy_and_motion": "O 59%, Si 41%; stretches Si–O antisymmetrically"}, {"frequency_cm-1": 970, "symmetry": "B1u", "allowed_in": "infrared", "gruneisen_parameter": null, "slope_cm-1_per_GPa": null, "kinetic_energy_and_motion": "O 57%, Si 42%; stretches Si–O antisymmetrically"}, {"frequency_cm-1": 978, "symmetry": "B2g", "allowed_in": "Raman", "gruneisen_parameter": null, "slope_cm-1_per_GPa": null, "kinetic_energy_and_motion": "O 55%, Si 45%; stretches Si–O antisymmetrically"}], "bulk_modulus_GPa": 87, "percent_change_of_axes_for_1_percent_of_volume": {"a": 0.24, "b": 0.37, "c": 0.39}}, "structure": {"cell": {"a": 7.075, "b": 5.603, "c": 9.818}, "sites": [["Sr", "4c", 0.0036, 0.25, 0.1964], ["Sr", "4c", 0.3449, 0.25, 0.925], ["Si", "4c", 0.2788, 0.25, 0.5796], ["O", "4c", 0.0072, 0.25, 0.9262], ["O", "4c", 0.1838, 0.25, 0.4263], ["O", "8d", 0.1986, 0.0121, 0.6553]], "relaxed_in": "r²SCAN", "starting_structure": "a calculated one from the Materials Project"}, "ground_state": {"method": "r²SCAN", "program": "dft", "energy_above_hull_meV_per_atom": 6, "magnetic_order": "none"}, "notes_on_the_results": {"notes": ["An imaginary frequency means that in r²SCAN the crystal would distort along that vibration. Moving the atoms along the vibration at 56i cm⁻¹ would lower the space group to P2_1/c.", "No shift counts as a value, since the structure is unstable as calculated.", "Its harmonic spectrum, by frozen waves, has a mode of 61i cm⁻¹ at q = (1/2, 0, 0), so the crystal may distort at 0 K, and all of this is for the undistorted structure.", "The remaining notes are on the crystal's structure and ground state.", "The crystal lies 6 meV per atom above another structure of this formula, one from the Materials Project in space group P2_1/c."]}, "run_times": {"this_property": ["r²SCAN relaxation in a fixed cell, 6 runs (28 atoms, 96 k-points): from 12 s (3 steps) to 30 s (5 steps) on 16 vCPUs (AMD EPYC), summing to 2.1 min.", "r²SCAN DFPT Γ-point phonons with their ground state, 3 runs (28 atoms, 24 k-points): 44 to 46 s each on 16 vCPUs (AMD EPYC), summing to 2.2 min.", "Together these used 70 vCPU-minutes."]}}